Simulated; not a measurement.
{"formula": "BaThBr6", "space_group": "Pmma", "property": "point defect", "of": {"defect": "O on Br's site", "site": ["Br", "4i", 0.0717, 0, 0.8622]}, "method": {"name": "HSE06 supercell at one k-point, with the atoms held where r²SCAN+rVV10 left them after a search in PBEsol, and corrected for its size", "program": "VASP 6.6.1, with our DFT code for the band gap and the permittivities, and pydefect 0.10.1 for the correction", "known_error": "Only two deep acceptors' levels were checked, which were 0.06 and 0.13 eV deeper than measured; it binds localised holes less deeply than our study in r²SCAN, by up to 2 eV in the widest gaps."}, "notes": ["Charges from +1 to −1 were calculated, in a supercell of 48 atoms whose images lie 10.5 Å apart. There, at one mean-value k-point, away from Γ, VASP relaxed 13 defect structures with PBEsol, and then, with r²SCAN+rVV10, the best at each charge that the defect held. A relaxation stops, often at its first step in the second functional, once it is predicted to gain under 4 meV more in the first or 8 meV in the second, and that gain is counted. One that runs out of steps may have up to 50 meV left. The size correction (after Kumagai and Oba) uses a static permittivity of 7.4 to 14.3 by axis. Of three sites it is on the one that is lowest at a charge of −1, by 0.27 and 0.95 eV in PBEsol. Its other charges were started only there, and on another site its levels may differ. Of the four sites that Br has, only three were calculated.", "The remaining notes are on the crystal's structure and ground state.", "The gap of a halide in r²SCAN+rVV10 is typically 25 to 35% too narrow, by our tests.", "With spin–orbit coupling a gap in r²SCAN+rVV10 is usually too narrow, so it needn't be nearer the real one than the gap without."], "caution": "Some of these results are doubtful; see the notes after them.", "structure": {"cell": {"a": 9.434, "b": 4.545, "c": 11.584}, "sites": [["Ba", "2e", 0.25, 0, 0.2472], ["Th", "2f", 0.25, 0.5, 0.7682], ["Br", "2e", 0.25, 0, 0.5899], ["Br", "2f", 0.25, 0.5, 0.0405], ["Br", "4i", 0.0717, 0, 0.8622], ["Br", "4j", 0.0366, 0.5, 0.3497]], "relaxed_in": "r²SCAN+rVV10", "starting_structure": "a calculated one from the Materials Project"}, "values": {"stable_charges": null, "transition_levels": null}, "ground_state": {"method": "r²SCAN+rVV10", "program": "our DFT code", "energy_above_hull_meV_per_atom": 45, "magnetic_order": "none"}, "notes_on_the_results": {"notes": ["VASP then ran HSE06 on four of the defect's structures and on the perfect cell, with the atoms held. Those are the states that were stable in r²SCAN or might become so, and the hybrid hasn't tested any other charge. The valence-band top is the perfect cell's highest level, moved by r²SCAN's step from its k-point to the true top, and the gap of 4.0 eV is HSE06's by our DFT code. These values leave out spin–orbit coupling, which narrows the ground state's gap by 0.17 eV.", "Its levels in HSE06 aren't settled, since not every run finished soundly.", "Counting from the valence-band top, the study from r²SCAN+rVV10's energies, in the same gap, has (+1/0) at 0.37 eV; (0/−1) at 0.45 eV. That study's energy at a charge of 0 isn't plain r²SCAN's, whose self-interaction tends to spread a carrier. The trapped hole's energy is taken from its orbital, as calculated in the same structure without that carrier. Not all of that study's levels are settled.", "These further numbers aren't settled. By HSE06's own states, at +1, 0 and −1, (0/−1) lies 0.06 eV inside the valence band, and (+1/−1) lies 0.44 eV above the valence-band top."]}, "run_times": {"this_property": ["Our DFT code, r²SCAN single point, 2 runs (16 atoms): 12 s (20 k-points) and 25 s (84 k-points) on 4 vCPUs (AMD EPYC).", "Our DFT code, r²SCAN single point with band energies, 2 runs (16 atoms, 20 k-points): 8 s (bands at 26 k-points) and 18 s (bands at 55 k-points) on 16 vCPUs (AMD EPYC).", "Our DFT code, HSE06 single point with band energies (16 atoms, 20 k-points, bands at 2 k-points): 3.4 min on 16 vCPUs (Intel Xeon).", "Our DFT code, r²SCAN single point with band energies (16 atoms, 63 k-points, bands at 4 k-points): 12 s on 4 vCPUs (Intel Xeon).", "Our DFT code, r²SCAN DFPT Γ-point phonons, permittivity and Born charges with their ground state (16 atoms, 20 k-points, further k-points of its own for the field's response): 46 s on 16 vCPUs (Intel Xeon).", "pydefect, finite-size charge corrections, 17 runs: 2 to 4 s each on 4 vCPUs, summing to 39 s.", "Its runs, timed or not, include those on the perfect crystal, and the semilocal search for the defect's structures."]}}